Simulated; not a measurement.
{"material": "amorphous Si₅₂La₃₅Y₁₃ oxynitride with 6% N", "family": "silicate, aluminate and oxynitride glasses", "design": {"Al": 0, "Mg": 0, "Sr": 0, "La": 35, "Y": 13, "Sc": 0, "Ta": 0, "Ti": 0, "nitrogen": 6}, "nominal_atomic_percent": {"Si": 19.2, "La": 12.92, "Y": 4.8, "O": 59.3, "N": 3.79}, "method": "A learned potential (a NEP fitted to r²SCAN) cooled 16 melts of about 401 atoms from 3764 K at 7 K/ps in LAMMPS. Anions were kept from pairing in the melts, and any percentage of N in the name is of the anions. The densities and neighbours are the potential's, at 300 K, over the 16 that stayed amorphous. The mean coordination counts the anions around a cation, which lie within 3.2 Å of La, 2.1 Å of Si and 3 Å of Y, or 0.1 Å more for nitrogen. The neighbours are counted in the same way. The rest are means over small cells, which the potential quenched faster. r²SCAN in the DFT code relaxed the atoms without spin, in a cell whose volume the potential had set, and HSE06 was run on the result. A gap lies between a cell's highest filled and lowest empty levels at Γ, so tail and defect states count. The formation energy is from the elements' crystals and O₂ and N₂ molecules, with no correction. The quench is many orders of magnitude faster than any real melt's, and the glass has no hydrogen or pores, so a deposited film may be denser or lighter. This composition may crystallise, unmix or lose nitrogen when it is really melted.", "check_against_measurements": {"summary": "This method's density was compared with 56 measurements on bulk silicate, aluminate and oxynitride glasses, of which 23 were new after the potential's last refit. It was 4% low on average and 11% low at worst, in the only glass with Ta, and a change between two glasses was off by 3.7% (root mean square). Only one glass had Ti, and every one with nitrogen also had Mg, Sr, Sc, Y or La. The number density is the same quantity over the known mean mass, so it has the same errors. No deposited film was compared, and nor was any gap, formation energy or coordination number.", "properties": {"density": {"bar": "met", "least_change_taken_as_resolved": "8%"}, "number density": {"bar": "met", "least_change_taken_as_resolved": "8%"}}}, "density_g_per_cm3": {"mean": 4.356, "standard_error": 0.01}, "atoms_per_nm3": {"mean": 69.71, "standard_error": 0.158}, "mean_coordination": {"mean": 5.5, "standard_error": 0.01}, "formation_energy_ev_per_atom": {"mean": -3.232, "standard_error": 0.005}, "r2scan_gap_ev": {"mean": 4.021, "standard_error": 0.124}, "hse06_gap_ev": {"mean": 5.103, "standard_error": 0.118}, "each_glass_density_g_per_cm3": [4.372, 4.337, 4.384, 4.316, 4.349, 4.336, 4.381, 4.418, 4.374, 4.332, 4.265, 4.389, 4.362, 4.305, 4.391, 4.39], "neighbours": {"La": {"O": {"number": 6.961, "distance_angstrom": 2.579}, "N": {"number": 0.378, "distance_angstrom": 2.693}}, "Si": {"O": {"number": 3.593, "distance_angstrom": 1.64}, "N": {"number": 0.41, "distance_angstrom": 1.704}}, "Y": {"O": {"number": 6.251, "distance_angstrom": 2.354}, "N": {"number": 0.283, "distance_angstrom": 2.495}}}, "small_cells": {"asked": 6, "relaxed": 6, "with_hse06": 6, "whose_relaxation_ended_early": 0, "with_crystalline_order": 0}, "run_times": ["a learned potential's quench at 7 K/ps in LAMMPS, 4 melts to a run, 4 runs (398 to 401 atoms): 3,393 to 3,418 s each on 4 vCPUs (AMD EPYC).", "a learned potential's quench of 6 small cells in LAMMPS (81 atoms): 161 s on 4 vCPUs (Intel Xeon).", "r²SCAN relaxation, 6 runs (76 to 84 atoms): 32 to 103 s each on 16 vCPUs (AMD EPYC, Intel Xeon).", "r²SCAN single point, 6 runs (76 to 84 atoms): 6 to 20 s each on 16 vCPUs (AMD EPYC, Intel Xeon).", "HSE06 single point, 6 runs (76 to 84 atoms): 15 to 30 s each on 16 vCPUs (AMD EPYC, Intel Xeon)."]}